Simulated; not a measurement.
{"formula": "Mg3ZnTe4", "space_group": "P-43m", "property": "point defect", "of": {"defect": "interstitial H"}, "method": {"name": "DD-RSH-CAM supercell at one k-point, with the atoms held where r²SCAN+rVV10 left them after a search in PBEsol, and corrected for its size", "program": "VASP 6.6.1, with our DFT code for the band gap and the permittivities, and pydefect 0.10.1 for the correction", "known_error": "Hydrogen's levels were 0.13 eV from measured ones on average in eight semiconductors."}, "notes": ["VASP then ran DD-RSH-CAM on four of the defect's structures and on the perfect cell, with the atoms held. Those are the states that were stable in r²SCAN or might become so, and the hybrid hasn't tested any other charge. The valence-band top is the perfect cell's highest level, moved by r²SCAN's step from its k-point to the true top, and the gap of 3.5 eV is DD-RSH-CAM's by our DFT code. These values leave out spin–orbit coupling, which narrows the ground state's gap by 0.26 eV. DD-RSH-CAM's share of exact exchange falls from 100% at short range to 18% at long range, which is the inverse of the crystal's electronic permittivity, and is half way between at 0.4 Å.", "Only a few of its possible places were calculated, so a lower one may have been missed. Only the nearest neighbours are listed, so longer bonds may be left out.", "The remaining notes are on the crystal's structure and ground state.", "The gap in r²SCAN+rVV10 is typically 20 to 30% too narrow, by our tests.", "With spin–orbit coupling a gap in r²SCAN+rVV10 is usually too narrow, so it needn't be nearer the real one than the gap without."], "structure": {"cell": {"a": 6.351}, "sites": [["Mg", "3c", 0, 0.5, 0.5], ["Zn", "1a", 0, 0, 0], ["Te", "4e", 0.242, 0.242, 0.242]], "relaxed_in": "r²SCAN+rVV10", "starting_structure": "a calculated one from the Alexandria database"}, "values": {"host_band_gap_eV": 3.47, "stable_charges": [1, -1], "transition_levels": [{"charges": "+1/-1", "above_valence_band_eV": 1.71, "below_conduction_band_eV": 1.76}]}, "ground_state": {"method": "r²SCAN+rVV10", "program": "our DFT code", "energy_above_hull_meV_per_atom": 15, "magnetic_order": "none"}, "notes_on_the_results": {"notes": ["Charges from +1 to −1 were calculated, in a supercell of 48 atoms whose images lie 11.0 Å apart. There, at one k-point, VASP relaxed ten defect structures with PBEsol, and then, with r²SCAN+rVV10, the best at each charge that the defect held. A relaxation stops, often at its first step in the second functional, once it is predicted to gain under 4 meV more in the first or 8 meV in the second, and that gain is counted. One that runs out of steps may have up to 50 meV left. The size correction (after Kumagai and Oba) uses a static permittivity of 8.0.", "As the Fermi level rises through the gap, the defect's charge goes from +1 to −1. (+1/−1) lies 1.71 eV above the valence-band top and 1.76 eV below the conduction-band bottom. It takes more than one electron at once (negative U), and there the charge 0 lies 0.55 eV higher.", "Counting from the valence-band top, the study from r²SCAN+rVV10's energies, in HSE06's gap of 2.8 eV, has (+1/−1) at 1.30 eV. That puts (+1/−1) 1.52 eV below HSE06's conduction-band bottom.", "At a charge of +1, it has 1 Te at 1.69 Å. At a charge of −1, it has 3 Mg at 2.02 Å."]}, "run_times": {"this_property": ["Our DFT code, r²SCAN DFPT permittivity and Born charges with their ground state (8 atoms, 54 k-points, 96-point k-mesh for the field's response in a reduced basis): 2.1 min on 4 vCPUs (AMD EPYC).", "Our DFT code, RPA@r²SCAN dielectric matrix at one q-point with its ground state (8 atoms, 4 k-points, 1,069 empty bands, 150 eV screening cutoff): 32 s on 16 vCPUs (AMD EPYC).", "Our DFT code, DD-RSH-CAM single point (8 atoms, 32 k-points): 13 s on 16 vCPUs (AMD EPYC).", "Our DFT code, r²SCAN single point, 2 runs (8 atoms): 4 s (32 k-points) and 30 s (256 k-points) on 4 vCPUs (Intel Xeon).", "Our DFT code, r²SCAN single point with band energies, 3 runs (8 atoms): from 7 s (32 k-points, bands at 4 k-points) to 11 s (32 k-points, bands at 19 k-points) on 4 vCPUs (Intel Xeon), summing to 25 s.", "Our DFT code, HSE06 single point (8 atoms, 32 k-points): 23 s on 16 vCPUs (Intel Xeon).", "Our DFT code, r²SCAN DFPT Γ-point phonons, permittivity and Born charges with their ground state (8 atoms, 54 k-points, 96-point k-mesh for the field's response in a reduced basis): 14 min on 4 vCPUs (Intel Xeon).", "pydefect, finite-size charge corrections, 20 runs: 2 to 4 s each on 4 vCPUs (Intel Xeon), summing to 45 s.", "Its runs, timed or not, include those on the perfect crystal, and the semilocal search for the defect's structures."]}}